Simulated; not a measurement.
{"formula": "Ba2PdCuP2", "space_group": "P-6m2", "property": "phonon-limited electrical resistivity", "method": {"name": "Harmonic phonons and their coupling to the electrons by linear response in r²SCAN, without spin–orbit coupling, and then the Boltzmann equation, whose result our own script scales to the converged plasma energy", "program": "dft", "known_error": "In our tests it gave 0.35 to 1.6 times the measured resistivities of 37 compounds, and typically 0.85 times."}, "notes": ["The mesh of phonons stands for a supercell 13 Å wide. The electrons' smearing of 0.4 eV, with which the phonons were calculated, can hide a weak charge-density wave. For the sums over the Fermi surface, the phonons and their coupling were interpolated onto a much denser mesh.", "The resistivity that is given without an axis is the inverse of the conductivity's mean over directions, the mean free path is a mean too, and the plasma energy a root mean square.", "In our tests on 20 superconductors, λ in r²SCAN was typically 1.5 times the value inferred from experiment."], "caution": "Some of these results are doubtful; see the notes after them.", "values": {"resistivity_300K_microohm_cm": 32, "resistivity_by_axis_300K_microohm_cm": {"a": 21, "c": 12000}, "resistivity_rise_300K_percent_per_K": 0.37, "resistivity_77K_microohm_cm": 5.0, "resistivity_of_8nm_wire_along_best_of_three_axes_300K_microohm_cm": 35, "current_weighted_mean_free_path_300K_nm": 11, "drude_lifetime_300K_fs": 14, "electronic_thermal_conductivity_by_wiedemann_franz_300K_W_per_m_K": 23, "plasma_energy_eV": 3.3, "plasma_energy_by_axis_eV": {"a": 4.0, "c": 0.18}, "root_mean_square_fermi_speed_1e6_m_per_s": 0.66, "states_of_both_spins_at_fermi_level_per_eV_per_atom": 0.22, "electron_phonon_coupling_lambda": 0.3, "transport_electron_phonon_coupling": 0.31, "phonon_energy_below_which_half_of_the_transport_coupling_lies_meV": 12, "phonon_energy_below_which_half_of_the_resistivity_at_77K_lies_meV": 11}, "structure": {"cell": {"a": 4.203, "c": 9.38}, "sites": [["Ba", "2g", 0, 0, 0.2497], ["Pd", "1c", "1/3", "2/3", 0], ["Cu", "1f", "2/3", "1/3", 0.5], ["P", "1d", "1/3", "2/3", 0.5], ["P", "1e", "2/3", "1/3", 0]], "relaxed_in": "r²SCAN", "starting_structure": "a calculated one from the Open Quantum Materials Database"}, "ground_state": {"method": "r²SCAN", "program": "dft", "energy_above_hull_meV_per_atom": 11, "magnetic_order": "none"}, "notes_on_the_results": {"notes": ["In μΩ cm, the resistivity is 1207 times the transport coupling, λ_tr, over the square of the plasma energy in eV, times 0.95 for how fully 300 K excites the phonons, and times 0.97 for the rest: the current favours the states that scatter least, and the bands change within kT of the Fermi level. The rise with temperature and the value at 77 K are by Ziman's formula, which at 77 K lay 10 to 80% above the full Boltzmann equation in our tests.", "The wire is a square one along a, the best of three directions at right angles, whose walls scatter every electron diffusely. Wires in other directions may differ: in our two tests on cubic metals, they gave up to 7% more in NiAl, and about twice as much in ReO₃.", "The mean free path isn't scaled to the converged plasma energy, and its convergence with the mesh for the Fermi surface wasn't checked. With an eighth of the points on the mesh for the Fermi surface, the resistivity comes out within 1%, and the wire's differs by under 1%. The full mesh's density of states is within 3% of the converged one. The phonons' own mesh wasn't refined. At q = (0.5, 0, 0) and q = (0.5, 0, 0.5) in the reciprocal axes of the cell that is given, where a distortion would double the primitive cell, the phonons are merely interpolated, so an instability there could be missed."]}, "run_times": {"this_property": ["r²SCAN single point, 2 runs (6 atoms): 9 s (108 k-points) and 15 s (864 k-points) on 4 vCPUs (Intel Xeon).", "r²SCAN relaxation (6 atoms, 324 k-points, 4 steps): 24 s on 4 vCPUs (Intel Xeon).", "r²SCAN relaxation (6 atoms, 864 k-points, 4 steps): 17 s on 16 vCPUs (Intel Xeon).", "r²SCAN DFPT electron–phonon coupling with its ground state, Boltzmann resistivity and Eliashberg equations (6 atoms, 486 k-points, 18-point q-mesh, 9,216-point fine k- and q-mesh): 8.2 min on 60 vCPUs (Intel Xeon).", "Together these used 8.3 vCPU-hours."]}}